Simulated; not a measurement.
{"material": "amorphous SiO₂/largely crystalline HfO₂ with an oxide layer of 50% Gd and 50% Sc, at 3.6×10¹⁴ cations/cm²", "family": "thinner and thicker dipole layers between amorphous silica and largely crystalline hafnia", "design": {"dopant": "Gd", "codopant": "Sc", "share": 50, "cations": 4}, "added_cations_1e14_per_cm2": {"Gd": 1.81, "Sc": 1.81}, "method": "Learned potentials made this structure. NEP89 quenched the two films, and PET-MAD relaxed them, and then, with every mass set to 25 u, melted the middle of the stack at 5000 K, held it at 3200 K for 4.5 ps, cooled it to 1400 K in 9 ps and then to 100 K, and relaxed it. r²SCAN in VASP at 420 eV (PAW, Γ point, dipole correction) then relaxed it for up to 12 steps, towards 0.12 eV/Å. Atoms tagged 0 stayed where the potentials put them, and those tagged 2 moved as one body. A threshold shift is the vacuum step of a blank, which is the same stack with a layer of HfO₂, less this stack's. The learned potential is poor for open 4f shells, so it melted Y in place of Gd, and only the DFT relaxation tells the two apart. There Gd is trivalent, with its 4f electrons held in the core, so their levels are left out of the gap. Our DFT code has no PAW file of Eu, Gd or Yb with 4f in the core, so VASP calculated these cells. The undoped ones are our DFT code's. The blank's layer has as many cations as this one. What HSE06 adds to the blank is taken from a blank with eight. No cell was tested for whether bonds still join the silica to the hafnia.", "check_against_measurements": "At this dose the method failed its check. With La, Al and Y, mean shifts from the blank were 0.165 V off, where predicting no shift gives 0.166, though the three came out in the measured order. From the stack with no layer, which wasn't the check's zero, they were 0.05 V off. The measured values were interpolated or scaled from other doses, and the other elements and quantities are unchecked at this one. Measured with Gd alone, in other stacks: about −0.35 V from a cap of unknown dose, though +0.11 V without the gate's silicon overlayer (Caraveo-Frescas et al., Applied Physics Letters, 2012). Measured with Sc alone, in other stacks: −0.05 V for a whole film of its oxide, with fixed charge taken out (Adachi et al., ECS Transactions 11(4), 157, 2007).", "limits": "There is no silicon channel, gate metal or fixed charge, and the layer was put at the interface by hand. The potentials have no explicit long-range electrostatics. PET-MAD's energies favour large dipoles more than r²SCAN's do, so it probably exaggerates differences between layers. The slab's free faces can set its gap. The melt's height is fixed by an assumed volume for each oxide, which the added thickness mostly repeats.", "note": "This is one small glass. Its step scatters from glass to glass by 0.6 to 1.2 V, depending on the layer, so only the mean of many is a prediction. A state's shares are of its weight inside VASP's PAW spheres, and another division would give other shares.", "zero_of_the_shifts": "The blank only adds HfO₂ to HfO₂, which should shift nothing, yet its vacuum step lies 0.21 ± 0.05 V from that of the stack with no layer, for an unknown cause. So the zero of these shifts is unsure by about that much, and those from the blank were mostly more negative than the measured ones. This layer's mean shift is negative from the blank and positive from the stack with no layer, so the calculation doesn't show which way it moves a threshold.", "threshold_shift_of_all_cells_V": {"mean": -0.132, "standard_error": 0.083, "cells": 128, "mean_from_the_stack_with_no_layer": 0.081}, "r2SCAN": {"vacuum_step_hafnia_less_silica_eV": -1.023, "slab_gap_eV": 4.558, "highest_filled_state_shares": {"Si": 0.0, "O": 0.95, "Hf": 0.05, "Sc": 0.0, "Gd": 0.0}, "lowest_empty_state_shares": {"Si": 0.0, "O": 0.14, "Hf": 0.79, "Sc": 0.0, "Gd": 0.07}, "threshold_shift_V": -0.044, "largest_force_left_eV_per_angstrom": 0.624, "dopants": {"Gd": {"effective_coordination_number": 4.98, "oxygen_bond_angstrom": 2.295, "share_of_its_oxygens_on_Si": 0.73, "share_of_its_oxygens_on_Hf": 0.45}, "Sc": {"effective_coordination_number": 5.41, "oxygen_bond_angstrom": 2.125, "share_of_its_oxygens_on_Si": 0.25, "share_of_its_oxygens_on_Hf": 0.75}}, "Si_O_Si_bridges": 43, "oxygens_on_one_Si": 10, "O_O_bonds": 0}, "structure_from_the_learned_potentials": {"cell_angstrom": [10.5, 10.5, 28.0], "elements": "Si Si Si O O Si O Si O O O O O Si O Si O Si O O O Si O O Si O O O O O Si Si Si O Si Si O Si O O O O Si O Si O O O O O Si Si O O O Si Si O O O Si O O Si O O O O O O O O Hf O O O Hf O O O O O O O O O O O Hf Hf O O O O Hf O Hf Hf Hf Hf Hf O O O O Hf O Hf O Hf Hf O O O O Hf O O Hf O Hf Hf Hf O O Hf Hf O Hf Hf O O O O Hf O O O O O O O O O O Sc Gd Sc O O O O Gd O", "tags": "1000001001111010101000100000111111001100000110100011111111101111011010001222122122122221111112211121212112121222112111222112211122122121112212211111111111", "positions_angstrom": [[3.928, 7.608, 11.65], [4.351, 6.326, 9.009], [2.448, 8.462, 8.16], [2.838, 4.144, 6.32], [7.627, 9.33, 5.462], [5.653, 1.527, 7.91], [5.366, 0.492, 9.127], [7.677, 0.293, 6.157], [6.146, 0.677, 6.59], [0.397, 4.176, 13.088], [4.955, 7.025, 12.769], [3.849, 6.425, 10.523], [2.558, 7.686, 12.55], [7.079, 5.138, 6.262], [5.073, 9.883, 13.195], [1.261, 4.443, 6.57], [1.651, 4.604, 10.73], [0.442, 7.311, 6.511], [4.277, 8.998, 10.82], [1.574, 8.473, 6.777], [0.241, 3.421, 5.769], [9.214, 2.897, 6.085], [8.718, 5.379, 12.41], [8.537, 1.519, 5.426], [8.112, 7.9, 6.092], [5.745, 7.101, 8.851], [7.882, 7.853, 7.713], [10.353, 6.924, 7.962], [9.386, 0.128, 12.395], [7.215, 9.798, 11.406], [10.425, 7.796, 9.447], [8.727, 10.222, 10.896], [9.162, 5.63, 10.835], [10.359, 6.711, 10.673], [7.291, 6.694, 8.702], [4.309, 4.074, 6.999], [3.919, 8.555, 15.168], [6.679, 9.735, 12.991], [3.362, 9.729, 8.508], [4.557, 2.524, 7.311], [8.149, 4.062, 5.701], [8.451, 0.153, 7.574], [8.473, 1.536, 8.443], [9.42, 8.976, 10.055], [4.104, 10.277, 9.831], [7.405, 5.312, 7.854], [1.402, 8.413, 9.409], [3.285, 7.091, 8.074], [7.002, 2.208, 8.513], [9.685, 7.836, 5.658], [3.933, 10.013, 14.359], [9.331, 4.156, 13.408], [7.912, 6.38, 10.143], [2.87, 4.77, 13.172], [8.711, 2.712, 13.085], [8.749, 1.14, 13.595], [1.874, 1.388, 11.004], [8.832, 1.045, 9.957], [9.563, 1.044, 14.946], [4.376, 4.826, 8.433], [1.773, 4.1, 12.243], [9.654, 4.241, 10.154], [2.162, 2.483, 12.274], [0.682, 3.844, 9.654], [0.984, 4.418, 8.19], [1.034, 2.28, 9.888], [3.376, 1.052, 10.504], [9.368, 2.627, 7.683], [7.222, 0.614, 13.691], [7.318, 6.586, 5.528], [1.026, 5.926, 5.932], [5.529, 4.662, 6.073], [1.305, 9.952, 18.515], [3.946, 6.448, 20.752], [6.433, 1.202, 22.511], [3.946, 9.948, 20.753], [6.871, 2.973, 18.431], [6.475, 6.448, 20.554], [1.228, 6.444, 20.575], [5.405, 4.738, 18.897], [6.432, 4.7, 22.508], [3.633, 1.194, 22.571], [5.392, 1.252, 18.932], [8.873, 8.196, 22.574], [1.187, 4.695, 22.531], [6.433, 8.205, 22.504], [9.202, 2.941, 20.759], [8.083, 6.888, 16.343], [6.787, 9.943, 18.434], [4.206, 8.071, 17.166], [5.348, 8.137, 18.919], [0.105, 4.625, 18.857], [0.188, 9.932, 16.919], [6.475, 9.955, 20.55], [2.484, 6.445, 22.154], [7.883, 1.183, 18.638], [1.454, 6.433, 18.364], [9.434, 4.609, 17.018], [10.32, 1.193, 21.054], [9.311, 1.122, 17.012], [7.726, 9.946, 22.139], [2.916, 6.411, 16.786], [1.229, 9.946, 20.573], [2.618, 4.657, 18.578], [4.398, 4.752, 15.118], [2.484, 2.944, 22.154], [1.156, 0.039, 11.334], [10.317, 4.693, 21.057], [7.898, 8.18, 18.689], [7.725, 6.446, 22.141], [2.484, 9.945, 22.155], [9.202, 9.944, 20.757], [0.132, 8.178, 18.941], [2.605, 1.045, 18.289], [6.477, 2.944, 20.551], [1.466, 2.948, 18.363], [0.05, 6.391, 16.979], [8.21, 2.898, 16.851], [7.725, 2.942, 22.14], [3.633, 8.195, 22.57], [5.064, 4.698, 21.035], [4.174, 4.744, 17.189], [6.785, 6.519, 18.451], [1.23, 2.94, 20.572], [3.948, 2.947, 20.755], [8.42, 6.966, 14.4], [4.293, 1.314, 17.228], [2.945, 2.977, 16.636], [5.063, 8.199, 21.033], [5.065, 1.198, 21.034], [4.261, 0.939, 15.171], [1.188, 8.197, 22.531], [8.871, 4.692, 22.572], [7.942, 4.847, 18.399], [10.318, 8.196, 21.056], [5.449, 6.472, 16.94], [0.086, 1.245, 18.852], [8.11, 9.946, 16.863], [1.189, 1.197, 22.531], [8.875, 1.192, 22.573], [0.219, 3.016, 16.822], [9.203, 6.445, 20.762], [3.632, 4.697, 22.569], [2.448, 10.324, 13.873], [2.595, 8.391, 18.311], [3.727, 6.45, 14.14], [3.412, 2.958, 14.502], [9.366, 8.287, 17.241], [5.164, 9.94, 17.13], [7.261, 8.392, 13.673], [5.447, 2.97, 17.006], [10.046, 7.877, 14.209], [0.947, 9.175, 12.973], [9.015, 4.85, 14.833]]}, "structure_after_r2SCAN": {"cell_angstrom": [10.5, 10.5, 28.0], "elements": "Si Si Si O O Si O Si O O O O O Si O Si O Si O O O Si O O Si O O O O O Si Si Si O Si Si O Si O O O O Si O Si O O O O O Si Si O O O Si Si O O O Si O O Si O O O O O O O O Hf O O O Hf O O O O O O O O O O O Hf Hf O O O O Hf O Hf Hf Hf Hf Hf O O O O Hf O Hf O Hf Hf O O O O Hf O O Hf O Hf Hf Hf O O Hf Hf O Hf Hf O O O O Hf O O O O O O O O O O Sc Gd Sc O O O O Gd O", "tags": "1000001001111010101000100000111111001100000110100011111111101111011010001222122122122221111112211121212112121222112111222112211122122121112212211111111111", "positions_angstrom": [[4.038, 7.694, 11.68], [4.351, 6.326, 9.009], [2.448, 8.462, 8.16], [2.838, 4.144, 6.32], [7.627, 9.33, 5.462], [5.653, 1.527, 7.91], [5.49, 0.38, 9.044], [7.677, 0.293, 6.157], [6.146, 0.677, 6.59], [0.491, 3.854, 12.714], [5.11, 7.061, 12.724], [3.869, 6.509, 10.539], [2.762, 7.941, 12.684], [7.079, 5.138, 6.262], [5.501, 9.89, 13.018], [1.261, 4.443, 6.57], [1.786, 4.695, 10.655], [0.442, 7.311, 6.511], [4.37, 9.061, 10.814], [1.574, 8.473, 6.777], [0.241, 3.421, 5.769], [9.214, 2.897, 6.085], [8.843, 5.351, 12.421], [8.537, 1.519, 5.426], [8.112, 7.9, 6.092], [5.745, 7.101, 8.851], [7.882, 7.853, 7.713], [10.353, 6.924, 7.962], [9.695, 0.185, 12.216], [7.522, 9.722, 11.394], [10.49, 7.772, 9.433], [8.951, 10.226, 10.804], [9.191, 5.616, 10.816], [10.359, 6.72, 10.672], [7.291, 6.694, 8.702], [4.309, 4.074, 6.999], [4.347, 8.911, 15.122], [7.087, 9.596, 12.969], [3.362, 9.729, 8.508], [4.557, 2.524, 7.311], [8.149, 4.062, 5.701], [8.451, 0.153, 7.574], [8.473, 1.536, 8.443], [9.543, 9.023, 9.879], [4.198, 10.271, 9.77], [7.405, 5.312, 7.854], [1.473, 8.356, 9.443], [3.285, 7.091, 8.074], [7.002, 2.208, 8.513], [9.685, 7.836, 5.658], [4.482, 10.269, 14.215], [9.53, 4.082, 13.321], [7.922, 6.341, 10.137], [2.816, 4.896, 13.294], [8.768, 2.667, 13.226], [9.146, 1.084, 13.503], [2.131, 1.485, 10.955], [8.919, 1.088, 9.928], [10.343, 0.998, 14.552], [4.376, 4.826, 8.433], [1.974, 4.165, 12.16], [9.724, 4.238, 10.153], [2.587, 2.635, 12.112], [0.759, 3.873, 9.67], [0.984, 4.418, 8.19], [1.14, 2.318, 9.926], [3.559, 1.161, 10.292], [9.368, 2.627, 7.683], [7.762, 0.319, 13.848], [7.318, 6.586, 5.528], [1.026, 5.926, 5.932], [5.529, 4.662, 6.073], [2.359, 9.943, 18.096], [5.047, 6.471, 20.344], [7.534, 1.225, 22.103], [5.047, 9.97, 20.346], [7.919, 3.004, 18.054], [7.576, 6.471, 20.146], [2.329, 6.467, 20.167], [6.456, 4.774, 18.499], [7.533, 4.722, 22.101], [4.735, 1.217, 22.164], [6.498, 1.29, 18.559], [9.974, 8.219, 22.167], [2.289, 4.718, 22.124], [7.534, 8.227, 22.096], [10.303, 2.964, 20.352], [8.871, 6.874, 16.202], [7.844, 9.935, 18.054], [5.191, 8.148, 16.81], [6.398, 8.159, 18.517], [1.159, 4.604, 18.474], [1.265, 9.967, 16.439], [7.576, 9.978, 20.142], [3.586, 6.468, 21.747], [8.954, 1.184, 18.261], [2.473, 6.478, 17.961], [10.478, 4.589, 16.715], [11.421, 1.216, 20.647], [10.34, 1.114, 16.704], [8.827, 9.969, 21.731], [3.836, 6.492, 16.322], [2.33, 9.969, 20.166], [3.646, 4.766, 18.188], [4.921, 4.637, 14.753], [3.585, 2.966, 21.746], [1.533, 0.133, 11.477], [11.418, 4.716, 20.649], [8.936, 8.211, 18.33], [8.827, 6.469, 21.734], [3.586, 9.968, 21.747], [10.303, 9.967, 20.35], [1.172, 8.207, 18.504], [3.682, 0.965, 17.946], [7.578, 2.967, 20.144], [2.531, 2.966, 18.014], [1.033, 6.365, 16.576], [9.301, 2.88, 16.514], [8.826, 2.965, 21.733], [4.734, 8.218, 22.163], [6.165, 4.72, 20.628], [5.163, 4.757, 16.79], [7.788, 6.544, 18.04], [2.331, 2.962, 20.165], [5.049, 2.969, 20.348], [8.951, 6.942, 14.282], [5.365, 1.37, 16.911], [3.982, 2.956, 16.549], [6.164, 8.222, 20.625], [6.166, 1.22, 20.627], [5.121, 1.126, 14.909], [2.29, 8.22, 22.124], [9.973, 4.715, 22.165], [8.98, 4.846, 18.049], [11.419, 8.218, 20.649], [6.351, 6.5, 16.534], [1.156, 1.248, 18.44], [9.159, 9.965, 16.494], [2.29, 1.22, 22.124], [9.976, 1.215, 22.166], [1.34, 3.046, 16.374], [10.304, 6.468, 20.355], [4.733, 4.72, 22.162], [3.048, 10.918, 13.848], [3.643, 8.358, 18.025], [3.977, 6.414, 14.158], [3.64, 2.871, 14.37], [10.372, 8.277, 16.753], [6.205, 9.969, 16.756], [7.591, 8.194, 13.606], [6.503, 3.04, 16.638], [10.448, 8.084, 14.358], [1.348, 9.634, 13.362], [9.634, 4.901, 14.719]]}, "run_times": ["melt and quench of 2 cells with the learned potential PET-MAD, 64 runs (154 atoms): 2,725 to 5,747 s each on 4 vCPUs (AMD EPYC, Intel Xeon).", "r²SCAN relaxation in VASP, 128 runs (154 atoms): 889 to 4,118 s each on 16 vCPUs (AMD EPYC, Intel Xeon).", "HSE06 single point in VASP, 4 runs (154 atoms): 1,072 to 1,148 s each on 16 vCPUs (AMD EPYC, Intel Xeon)."]}